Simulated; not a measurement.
{"formula": "Rb4SrU3O12", "space_group": "Im-3m", "property": "relaxed structure and formation energy", "method": {"name": "r²SCAN", "program": "dft", "known_error": "On compounds of Pa to Cm in our tests, with or without rVV10, it missed over 50 measured formation enthalpies by 0.07 to 0.08 eV per atom and 147 volumes by 2.2% on average. Its competing phases and elements may have used any of our builds. Put on one zero, their energies agreed within 0.13 meV per atom in nine of ten, but about one magnetic run in fifty ended in another state."}, "notes": ["A learned potential took the relaxation's first steps, and DFT finished it. No distortion of lower symmetry was looked for, except any that an order of spins or orbitals brings, so the crystal may be unstable against one.", "The values with spin–orbit coupling rest on a further run, with no atom moved. All the others leave it out. With Pa to Cm we haven't tested the coupling's effect on the formation energy against measurement, and it can differ much between functionals and between programs.", "The hull is built from a list of measured and predicted phases of these elements, in the same method. Most of those were relaxed by a learned potential and then loosely by DFT, which in a few left the potential's cell as it was.", "In our tests the cohesive energies of Th to Cm missed by up to 1 eV per atom.", "A label such as O1 counts that element's sites, in the structure's order.", "The formation energy is relative to bcc Rb, fcc Sr (ferromagnetic in r²SCAN, unlike the real metal; the moments lower that metal by about 8 meV per Sr atom), α-U and O₂ molecules.", "Our list of phases has no other structure of this formula, so none was compared.", "Uranium has no stable isotope, so this crystal is radioactive.", "Where empty 5f levels set the gap, that in r²SCAN can be far narrower than a hybrid functional's, and we haven't tested it against measurement.", "With spin–orbit coupling a gap in r²SCAN is usually too narrow, so it needn't be nearer the real one than the gap without."], "caution": "Some of these results are doubtful; see the notes after them.", "values": {"formation_energy_eV_per_atom": -3.038, "energy_above_hull_meV_per_atom": 0, "cohesive_energy_eV_per_atom": 5.8, "band_gap_eV": 2.28, "density_g_per_cm3": 6.57, "volume_Å3_per_atom": 16.87, "magnetic_order": "none", "formation_energy_with_spin_orbit_eV_per_atom": -3.071, "band_gap_with_spin_orbit_eV": 1.7, "dimensions_of_bonding": 3, "is_polar": false, "nearest_neighbours_Å": {"U–O": 1.93, "Sr–O": 2.46, "Rb–O": 3.1}, "neighbours": {"Rb": "12 O (6 at 3.10 and 6 at 3.11 Å) [RbO₁₂ cuboctahedron]", "Sr": "6 O at 2.46 Å [SrO₆ octahedron]", "U": "6 O (2 at 1.93 and 4 at 2.19 Å, the nearest two 180° apart) [UO₆ octahedron, uneven bonds]", "O1": "2 U at 2.19 Å (180° apart) and 4 Rb at 3.10 Å", "O2": "1 U at 1.93 Å, 1 Sr at 2.46 Å and 4 Rb at 3.11 Å"}, "shortest_distances_of_other_pairs_Å": {"Rb–Sr": 3.8, "Rb–U": 3.8}, "lowest_mixture_of_other_formulas": [{"formula": "Rb2UO4", "space_group": "I4/mmm", "share_of_atoms": 0.7, "formation_energy_eV_per_atom": -2.842, "structure_is_from": "the Materials Project"}, {"formula": "SrUO4", "space_group": "R-3m", "share_of_atoms": 0.3, "formation_energy_eV_per_atom": -3.451, "structure_is_from": "the Materials Project"}], "energy_above_that_mixture_meV_per_atom": -13}, "structure": {"cell": {"a": 8.77}, "sites": [["Rb", "8c", 0.25, 0.25, 0.25], ["Sr", "2a", 0, 0, 0], ["U", "6b", 0, 0.5, 0.5], ["O", "12d", 0.25, 0, 0.5], ["O", "12e", 0.2801, 0, 0]], "relaxed_in": "r²SCAN", "before_relaxation": {"source": "a calculated one from the Alexandria database", "space_group": "Im-3m", "cell": {"a": 8.845}, "sites": [["Rb", "8c", 0.25, 0.25, 0.25], ["Sr", "2a", 0, 0, 0], ["U", "6b", 0, 0.5, 0.5], ["O", "12d", 0.25, 0, 0.5], ["O", "12e", 0.2799, 0, 0]]}}, "notes_on_the_results": {"notes": ["Through its 6 O, Sr shares corners with 6 U. Through its 6 O, U shares corners with 2 Sr and 4 U (U–O–U 180°). That count leaves out Rb.", "The relaxed crystal is itself among the listed phases, one from Alexandria.", "No moments survive from a start with parallel spins.", "Whether the band gap is direct is left open, since the calculated cell is nearly 4 copies of a smaller one, whose bands it folds together."]}, "run_times": {"relaxation_and_ground_state": ["The learned potential PET-OMat, first guess at the structure, which DFT may not use (20 atoms): 10 s on 4 vCPUs (AMD EPYC).", "r²SCAN single point, 3 runs (20 atoms): from 13 s (3×3×3 k-mesh) to 19 s (3×3×3 k-mesh, spin-polarised) on 4 vCPUs (Intel Xeon), summing to 50 s.", "r²SCAN relaxation (20 atoms, 3×3×3 k-mesh, 4 steps): 43 s on 4 vCPUs (Intel Xeon).", "r²SCAN single point with band energies, 2 runs (20 atoms, 3×3×3 k-mesh): 16 s (bands at 4 k-points) and 21 s (bands at 20 k-points) on 4 vCPUs (Intel Xeon).", "r²SCAN+SOC single point with band energies, 2 runs (20 atoms, 3×3×3 k-mesh): 6 s (with a search for the band edges over many further k-points) and 18 s (bands at 8 k-points) on 16 vCPUs.", "Together these used 16 vCPU-minutes."]}}